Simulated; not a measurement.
{"formula": "LuFe2", "space_group": "P6_3/mmc", "property": "magnetic ground state among collinear orders", "method": {"name": "r²SCAN", "program": "dft", "known_error": "On metals of V to Ni other than oxides and halides in our tests, it told rightly whether a magnet has a net moment or is an antiferromagnet in 82 of 96, made strong magnets' net moments 14% too large on average, and gave moments to 13 of 22 that have no magnetic order. Its competing phases and elements may have used any of our builds. Put on one zero, their energies agreed within 0.13 meV per atom in nine of ten, but about one magnetic run in fifty ended in another state."}, "notes": ["The moments are spins alone, and a site's is that within a sphere whose radius is about 0.4 of its atom's shortest bond.", "A label such as Fe1 counts that element's sites, in the structure's order.", "Moments that are too large can reverse the polarisation's sign, as they do in iron.", "r²SCAN puts the magnetic metals Cr, Fe and Co too low in energy beside many of their compounds, so one that has been made can seem unstable, most of all where that element is among its competing phases.", "In our tests r²SCAN made most magnetic metals' net moments too large, a few by over half. A weak moment can be several times too large, and even a large one may not be real."], "caution": "Some of these results are doubtful; see the notes after them.", "structure": {"cell": {"a": 5.119, "c": 8.338}, "sites": [["Lu", "4f", "1/3", "2/3", 0.0631], ["Fe", "2a", 0, 0, 0], ["Fe", "6h", 0.8359, 0.6718, 0.25]], "relaxed_in": "r²SCAN", "starting_structure": "a calculated one from the Materials Project"}, "values": {"magnetic_order": "ferromagnetic", "kind_of_order_is_decided_in_this_method": true, "net_moment_μB_per_formula_unit": 3.83, "magnetisation_T": 0.94, "site_moments_μB": {"Lu": -0.45, "Fe1": 2.54, "Fe2": 2.55}, "spin_polarisation_at_fermi_level_percent": -63, "list_of_orders": [{"order": "parallel spins", "energy_meV_per_magnetic_atom": 0}, {"order": "spins opposed in none of the Fe2–Fe2 pairs at 2.52 Å, none of the Fe1–Fe2 pairs at 2.54 Å and 2/3 of the Fe2–Fe2 pairs at 2.60 Å", "energy_meV_per_magnetic_atom": 48}, {"order": "spins opposed in none of the Fe2–Fe2 pairs at 2.52 Å, half of the Fe1–Fe2 pairs at 2.54 Å and none of the Fe2–Fe2 pairs at 2.60 Å", "energy_meV_per_magnetic_atom": 116}]}, "measured": ["Measured on LuFe2 (C15, Fd-3m): saturation moment per atom 0.99 μB.", "Measured on LuFe2 (Fd-3m): saturation moment per atom 1 μB (upper end of the range 2.85-3.00 quoted from two earlier measurements)."], "ground_state": {"method": "r²SCAN", "program": "dft", "energy_above_hull_meV_per_atom": 20}, "notes_on_the_results": {"notes": ["By their coarse meshes of k-points, the list's energies can be several meV off.", "The polarisation is averaged over about 0.1 eV, and is negative since it favours the minority spin.", "Another structure of this formula, one from the Materials Project in space group Fd-3m, lies 15 meV per atom below the crystal.", "The opposed moments on Lu are too small to count in the order's name, and over 0.5 μB they would make it ferrimagnetic.", "This is the lowest state found from 11 collinear starts. The list's distances and energies, per Fe, are from rougher runs with fewer k-points, on the structure relaxed from parallel spins. With the two compared states relaxed and with the full k-points, the best other state lies 28 meV per Fe higher. The list leaves out further states, from +153 up.", "The best other state, which lay at +48 meV per Fe in the rougher runs, has relaxed into a structure that differs from the ground state's by a strain of up to 1.5% and shifts of up to 0.07 Å. A start with parallel spins that is relaxed from there reaches no clearly lower form."]}}